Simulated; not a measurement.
{"formula": "Mn2GeSe4", "space_group": "Pnma", "property": "refractive index and optical absorption", "method": {"name": "r²SCAN by independent particles, moved to HSE06's gap, without excitons, local fields, phonons or spin–orbit coupling", "program": "dft", "known_error": "We have no test on magnets, and in our tests on 54 other crystals with direct gaps over 1.2 eV, it missed the refractive index measured below the gap by 3% on average."}, "notes": ["HSE06 can hold up moments and open a false gap in a compound that is really a metal, as many with one d electron or a mixed valence are.", "The onsets share the error of HSE06's gap. In our tests on eight chalcogenides of divalent manganese, HSE06 missed the measured gap by 0.3 eV on average, and was about 1 eV too narrow in the one oxide.", "The remaining notes are on the crystal's structure and ground state.", "A non-collinear magnetic order, of which none was calculated, may be lower.", "r²SCAN can choose the wrong magnetic order, or give one to a crystal that really has none."], "caution": "Some of these results are doubtful; see the notes after them.", "structure": {"cell": {"a": 13.373, "b": 7.771, "c": 6.324}, "sites": [["Mn", "4a", 0, 0, 0], ["Mn", "4c", 0.2309, 0.25, 0.4962], ["Ge", "4c", 0.4119, 0.25, 0.9121], ["Se", "4c", 0.0732, 0.25, 0.7472], ["Se", "4c", 0.4074, 0.25, 0.2823], ["Se", "8d", 0.1686, 0.5128, 0.2458]], "relaxed_in": "r²SCAN", "starting_structure": "a measured one from the Crystallography Open Database"}, "values": {"refractive_index_at_long_wavelengths": 2.75, "electronic_permittivity": 7.56, "refractive_index_at_589_nm": 3.18, "refractive_index_at_589_nm_by_polarisation": {"along a": 3.16, "along b": 2.98, "along c": 3.39}, "birefringence_at_long_wavelengths": 0.201, "birefringence_at_589_nm": 0.41, "abbe_number": null, "onset_of_direct_absorption_at_1_per_μm_eV": 1.88, "onset_above_band_gap_eV": 0.49, "onset_of_direct_absorption_at_10_per_μm_eV": 2.53, "direct_absorption_at_589_nm_per_μm": 2.7, "efficiency_of_an_ideal_solar_cell_0.5_μm_thick_by_direct_absorption_percent": 18.4}, "ground_state": {"method": "r²SCAN", "program": "dft", "energy_above_hull_meV_per_atom": 6, "magnetic_order": "antiferromagnetic"}, "notes_on_the_results": {"notes": ["Every transition is moved up by 0.81 eV, which makes the least direct gap 1.46 eV, as in HSE06. The band gap in HSE06 is 1.39 eV, and without phonons nothing is absorbed between the two.", "The transition across r²SCAN's least direct gap, at Γ, is forbidden or nearly so: its Kane energy 2|p|²/m is under 0.01 eV. The first transition at that point whose mean Kane energy is 1 eV or more lies 1.05 eV higher.", "Direct absorption that is under 1 per μm, but can still matter in a thick piece, begins at the least direct gap of 1.46 eV.", "Some polarisation reaches 1 per μm at 1.82 eV, and at 1.98 eV all of them do, a spread of 0.16 eV. By axis, it is first reached at 1.82 eV along a, 1.88 eV along b and 1.98 eV along c.", "Up to 8 eV, the mean ε₂, smoothed, has peaks of 8.2 at 4.3 eV and 9.1 at 5.5 eV.", "Light of 589 nm lies above the direct gap, so the index there is the real part of a complex one, which we haven't tested and which can change fast with the wavelength. The mean index rises by 0.1260 from 656 to 486 nm, for an Abbe number of 17.3, which doesn't count, since the crystal absorbs at or near those wavelengths.", "Sunlight (AM1.5G) offers 33.3 mA/cm² above the band gap of 1.39 eV, of which a film 500 nm thick on a mirror, with no reflection at its front, absorbs 18.5 by direct transitions. With only the radiative loss of a perfect absorber with that gap, a film's efficiency would be 18.4%. That is as uncertain as the absorption near the edge.", "The shift exceeds the gap that it corrects, so the strength of the absorption near the edge is uncertain. Where that absorption is strong, the index is uncertain too, even at long wavelengths. In a magnet one shift for all transitions is crude, and those within an ion's own shell, which colour many such crystals, are missing.", "The remaining notes are on the crystal's structure and ground state.", "Without a U, the gap in r²SCAN of a compound with moments on an open d shell can be several times too narrow."]}, "run_times": {"this_property": ["HSE06 single point with band energies (28 atoms, 18 k-points, bands at 6 k-points, spin-polarised): 99 s on 32 vCPUs (AMD EPYC).", "r²SCAN single point with independent-particle optics, 2 runs (28 atoms, 72 k-points, spin-polarised): 2.5 min (1 k-point for the optics, 81 empty bands) and 60 min (161 empty bands) on 16 vCPUs (AMD EPYC).", "Together these used 18 vCPU-hours."]}}